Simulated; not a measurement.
{"formula": "WMoS4", "space_group": "Cmm2", "property": "spontaneous polarisation and its reversal", "method": {"name": "r²SCAN+rVV10, with a search for a non-polar structure from which the Berry phase could be followed, at 0 K", "program": "The DFT code, with our own scripts for that search", "known_error": "In our tests on eight crystals a second program repeated the reference's energy within about 4 meV per atom, but those references all had sound paths to their crystals, and lay less than 200 meV per atom above them."}, "notes": ["The reference was relaxed with its symmetry held, and is given with its own axes, origin and order of sites.", "The values leave out spin–orbit coupling."], "caution": "Some of these results are doubtful; see the notes after them.", "structure": {"cell": {"a": 3.179, "b": 12.644, "c": 5.488}, "sites": [["W", "2a", 0, 0, 0], ["Mo", "2b", 0, 0.5, 0.4978], ["S", "4e", 0, 0.1233, 0.3318], ["S", "4e", 0, 0.3769, 0.833]], "relaxed_in": "r²SCAN+rVV10", "starting_structure": "a calculated one from the Open Quantum Materials Database"}, "values": {"spontaneous_polarisation_μC_per_cm2": null, "switching_barrier_upper_bound_meV_per_atom": null, "polar_well_depth_upper_bound_meV_per_atom": null, "ideal_switching_field_upper_bound_MV_per_cm": null, "reference_energy_above_the_crystal_meV_per_atom": 825, "reference_structure": {"space_group": "Cmmm", "cell": {"a": 3.002, "b": 12.589, "c": 6.151}, "sites": [["W", "2a", 0, 0, 0], ["Mo", "2c", 0.5, 0, 0.5], ["S", "8n", 0, 0.1247, 0.2769]]}}, "ground_state": {"method": "r²SCAN+rVV10", "program": "dft", "energy_above_hull_meV_per_atom": 3, "magnetic_order": "none"}, "notes_on_the_results": {"notes": ["No polarisation or barrier is given. The reference is a non-polar structure halfway to the reversed crystal, but it has no gap, or one under 0.15 eV, in r²SCAN+rVV10 (whose gaps are usually too narrow). Each atom is taken straight to a nearby place of its kind in the reversed copy, so routes on which a group turns far, and most on which layers slide, aren't tried.", "Another reference, in space group Cmmm, lies 1101 meV per atom above the crystal. It gives no polarisation, since it has no gap, or one under 0.15 eV, in r²SCAN+rVV10 (whose gaps are usually too narrow).", "The reference lies so high that it says little of how firmly the crystal is polar, and no depth is given for the polar well.", "The remaining notes are on the crystal's structure and ground state.", "At its size, the gap in r²SCAN+rVV10 is typically 20 to 40% too narrow, by our tests, and can be under half the real one."]}, "run_times": {"this_property": ["r²SCAN+rVV10 relaxation, 2 runs (6 atoms): 15 s (120 k-points, 9 steps) and 21 s (108 k-points, 12 steps) on 4 vCPUs (AMD EPYC).", "r²SCAN+rVV10 relaxation, 5 runs (6 atoms): from 6 s (360 k-points, 2 steps) to 15 s (360 k-points, 13 steps) on 16 vCPUs (AMD EPYC), summing to 57 s.", "Together these used 18 vCPU-minutes."]}}